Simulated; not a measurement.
{"formula": "BaLaCuS3", "space_group": "Pnma", "property": "orbital make-up of the electronic states", "method": {"name": "r²SCAN+rVV10, with Löwdin's projections of the states", "program": "our DFT code", "known_error": "In our tests on 61 crystals, our DFT code and VASP agreed within 0.05 eV on a centre and 1 point on a share nine times in ten, but another choice of orbitals often changes a share by 10 to 60% of itself, and typically moves a centre by 0.1 eV, or by 0.3 for an early metal's d and 0.7 for a metal's p."}, "notes": ["Our DFT code projects the states on free atoms' orbitals, made orthogonal by Löwdin's method, and our own script averages over energy, so counts and shares are approximate.", "A shell's centre is the mean energy of the middle 80% of its filled states, over all its element's atoms, and its marks are the means around their 10% and 90% points. Its count includes its share of the bonds, so a formally empty shell has one too.", "Energies are from the valence-band top, and states are counted down to −12 eV, or −17 for Ba 5p, La 5d and S 3p. A shell may have gaps between its marks, so its centre is a mean and needn't be a level. Weight in a distant band can pull a mark far out, and the centre too.", "The shares of the highest filled and the lowest empty state are means over any states that are degenerate with them. Those within 0.3 eV can differ, since a flatter band nearby can outweigh that state.", "The rest of the states lies in shells that aren't named, such as most elements' outer s, or in no orbital, as between the atoms. Most metals' empty p shells aren't projected on, so their neighbours' counts and shares take in part of that weight.", "The empty d shell of Ba is projected on for the shares, and not for the counts.", "The d shells of Ba and La are wide enough to take in part of the neighbours' states, so their weight in the filled states can be too high.", "The f shell of La is empty in the free atom, so its count is mixed in from other states, and its weight in the filled states depends much on the projection.", "These states are calculated without spin–orbit coupling, which would split Ba 5p.", "The remaining notes are on the crystal's structure and ground state.", "A crystal with this formula and space group has been made, but this one began from another, predicted structure, and needn't have the same arrangement of atoms.", "r²SCAN+rVV10 puts Cu's and Ag's filled d levels too high, so such a compound's gap is typically 0.6 to 1.1 eV too narrow, and can close."], "caution": "The crystal's structure or ground state is in some doubt; see the notes after the results.", "values": {"filled_shells": {"Ba 5p": {"electrons_per_atom": 6.0, "centre_eV": -12.56, "lower_mark_eV": -13.3, "upper_mark_eV": -11.5}, "La 5d": {"electrons_per_atom": 1.9, "centre_eV": null, "lower_mark_eV": null, "upper_mark_eV": -0.9}, "La 4f": {"electrons_per_atom": 0.2, "centre_eV": -1.54, "lower_mark_eV": -4.3, "upper_mark_eV": -0.3}, "Cu 3d": {"electrons_per_atom": 9.8, "centre_eV": -1.61, "lower_mark_eV": -3.1, "upper_mark_eV": -0.4}, "S 3p": {"electrons_per_atom": 5.0, "centre_eV": -2.53, "lower_mark_eV": -4.0, "upper_mark_eV": -0.7}}, "shares_within_0.3_eV_of_the_valence_band_top_percent": {"Cu 3d": 46, "S 3p": 45, "La 4f": 2, "La 5d": 2, "Ba 5d": 2, "the rest": 3}, "shares_within_0.3_eV_of_the_conduction_band_bottom_percent": {"La 5d": 46, "Ba 5d": 37, "S 3p": 6, "Cu 3d": 5, "La 4f": 2, "the rest": 5}, "shares_of_the_highest_filled_state_percent": {"S 3p": 51, "Cu 3d": 40, "La 4f": 3, "La 5d": 2, "Ba 5d": 1, "the rest": 2}, "shares_of_the_lowest_empty_state_percent": {"La 5d": 45, "Ba 5d": 38, "Cu 3d": 7, "S 3p": 5, "the rest": 5}}, "structure": {"cell": {"a": 10.907, "b": 4.132, "c": 13.128}, "sites": [["Ba", "4c", 0.2086, 0.25, 0.0073], ["La", "4c", 0.4887, 0.25, 0.7748], ["Cu", "4c", 0.2642, 0.25, 0.2836], ["S", "4c", 0.1051, 0.25, 0.4024], ["S", "4c", 0.2475, 0.25, 0.6867], ["S", "4c", 0.4487, 0.25, 0.3726]], "relaxed_in": "r²SCAN+rVV10", "starting_structure": "a calculated one from the Open Quantum Materials Database"}, "ground_state": {"method": "r²SCAN+rVV10", "program": "our DFT code", "energy_above_hull_meV_per_atom": 14, "magnetic_order": "none"}, "notes_on_the_results": {"notes": ["Part of La 5d lies far down, among the s bands, which pull its lower mark down to −12.2 eV, and can pull its centre too, which comes out at −3.74 eV, so neither is given as a value.", "The highest energy at which Ba 5p holds most of the states is −12.30 eV, with no empty range between that and the next filled states.", "The remaining notes are on the crystal's structure and ground state.", "The crystal lies 14 meV per atom above another structure of this formula, one from the Materials Project in space group Pnma too but with its atoms arranged differently."]}, "run_times": {"this_property": ["Our DFT code, r²SCAN+rVV10 single point with density of states, 2 runs (24 atoms, 54 k-points, 350-point k-mesh for the density of states): 62 to 64 s each on 16 vCPUs (AMD EPYC).", "Of these, the runs added for the analysis of the shells (methods run: r²SCAN+rVV10) used 17 vCPU-minutes.", "Of these, the runs added for the analysis of the band edges (methods run: r²SCAN+rVV10) used 17 vCPU-minutes.", "A calculation may also rest on runs that weren't added for it."]}}